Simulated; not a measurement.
{"formula": "Nb5ZnSn3", "space_group": "P6_3/mcm", "property": "orbital make-up of the electronic states", "method": {"name": "r²SCAN, with Löwdin's projections of the states", "program": "our DFT code", "known_error": "In our tests on 61 crystals, our DFT code and VASP agreed within 0.05 eV on a centre and 1 point on a share nine times in ten, but another choice of orbitals often changes a share by 10 to 60% of itself, and typically moves a centre by 0.1 eV, or by 0.3 for an early metal's d and 0.7 for a metal's p."}, "notes": ["Our DFT code projects the states on free atoms' orbitals, made orthogonal by Löwdin's method, and our own script averages over energy, so counts and shares are approximate.", "A shell's centre is the mean energy of the middle 80% of its filled states, over all its element's atoms, and its marks are the means around their 10% and 90% points. Its count includes its share of the bonds, so a formally empty shell has one too.", "In our tests against measurement (in arXiv:1505.05245 and arXiv:2007.11150), r²SCAN put the d states of Zn and Cd 1.6 to 3.2 eV too high.", "Energies are from the Fermi level, and states are counted down to −17 eV. A shell may have gaps between its marks, so its centre is a mean and needn't be a level. Weight in a distant band can pull a mark far out, and the centre too.", "Densities of states are of both spins, and are converged to about 5%, except beside narrow peaks and in dips. Those at the Fermi level are averaged over about 0.1 eV, so beside a steep edge they take in its tail.", "The rest of the states lies in shells that aren't named, such as most elements' outer s, or in no orbital, as between the atoms. Most metals' empty p shells aren't projected on, so their neighbours' counts and shares take in part of that weight.", "These states are calculated without spin–orbit coupling, which would split Sn 5p."], "structure": {"cell": {"a": 8.304, "c": 5.582}, "sites": [["Nb", "4d", "1/3", "2/3", 0], ["Nb", "6g", 0.2697, 0, 0.25], ["Zn", "2b", 0, 0, 0], ["Sn", "6g", 0.6131, 0, 0.25]], "relaxed_in": "r²SCAN", "starting_structure": "a guess, made by putting other elements into another crystal's structure, and relaxing or resizing it with learned potentials"}, "values": {"filled_shells": {"Nb 4d": {"electrons_per_atom": 4.5, "centre_eV": -2.3, "lower_mark_eV": -5.5, "upper_mark_eV": -0.6}, "Zn 3d": {"electrons_per_atom": 9.9, "centre_eV": -7.58, "lower_mark_eV": -7.9, "upper_mark_eV": -7.3}, "Sn 5s": {"electrons_per_atom": 1.2, "centre_eV": -8.45, "lower_mark_eV": -9.8, "upper_mark_eV": -5.3}, "Sn 5p": {"electrons_per_atom": 2.8, "centre_eV": -3.45, "lower_mark_eV": -6.0, "upper_mark_eV": -1.8}}, "states_at_the_fermi_level_per_eV_per_atom": 0.63, "mean_states_per_eV_per_atom_in_ranges_from_the_fermi_level": {"−1.5 to 0 eV": 0.57, "−0.3 to 0 eV": 0.54, "0 to 0.3 eV": 0.46, "0 to 1.5 eV": 0.82}, "shares_at_the_fermi_level_percent": {"Nb 4d": 89, "Sn 5p": 5, "Zn 3d": 1, "the rest": 5}, "states_at_the_fermi_level_per_eV_per_atom_of_its_element": {"Nb 4d": 1.0, "Zn 3d": 0.041, "Sn 5s": 0.008, "Sn 5p": 0.099}}, "ground_state": {"method": "r²SCAN", "program": "our DFT code", "energy_above_hull_meV_per_atom": 0, "magnetic_order": "none"}, "notes_on_the_results": {"notes": ["Within 1.5 eV of the Fermi level the density of states, per eV and atom and averaged over about 0.1 eV, is highest (1.18) at +0.95 eV. Within 1.5 eV of the Fermi level it is lowest (0.34) at −0.50 eV."]}, "run_times": {"this_property": ["Our DFT code, r²SCAN single point with density of states (18 atoms, 175 k-points, 972-point k-mesh for the density of states): 47 s on 16 vCPUs (Intel Xeon)."]}}